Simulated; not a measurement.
{"formula": "LaNiRhGa2", "space_group": "P4/nmm", "property": "plasma frequency and Fermi velocity", "method": {"name": "r²SCAN", "program": "The DFT code and BoltzTraP2 26.3.1", "known_error": "In our tests on 28 metals, its plasma frequencies missed the measured ones by 13% in the median and were mostly too high, most of all in the magnets Fe and FeSn, at 1.7 and 2.6 times the measured."}, "notes": ["BoltzTraP2 interpolated the bands from 720 irreducible k-points. The sums over the Fermi surface are at 300 K, without spin–orbit coupling. The plasma frequency is Drude's, unscreened. All electrons are taken to have one mean free path λ, which isn't calculated. Correlations that make electrons heavier are left out."], "values": {"plasma_frequency_eV": 3.67, "rms_fermi_velocity_1e5_m_per_s": 4.38, "resistivity_times_mean_free_path_1e-16_ohm_m2": 17.1, "lowest_plasma_frequency_eV": 2.84, "highest_plasma_frequency_eV": 4.01, "resistivity_times_mean_free_path_along_best_axis_1e-16_ohm_m2": 14.3, "resistivity_times_mean_free_path_along_worst_axis_1e-16_ohm_m2": 27.8}, "structure": {"origin_choice": 2, "cell": {"a": 4.296, "c": 9.724}, "sites": [["La", "2c", 0.25, 0.25, 0.2457], ["Ni", "2c", 0.25, 0.25, 0.6216], ["Rh", "2a", 0.75, 0.25, 0], ["Ga", "2b", 0.75, 0.25, 0.5], ["Ga", "2c", 0.25, 0.25, 0.8696]], "relaxed_in": "r²SCAN", "starting_structure": "a calculated one from the Open Quantum Materials Database"}, "ground_state": {"method": "r²SCAN", "program": "dft", "energy_above_hull_meV_per_atom": 0, "magnetic_order": "none"}, "notes_on_the_results": {"notes": ["The plasma frequency is 4.01 eV in the ab plane and 2.84 along c, with a root mean square of 3.67. On their own k-mesh, these sums have 0.48 states per eV and atom at the Fermi level.", "The resistivity times λ is 14.3 × 10⁻¹⁶ Ω m² in the ab plane and 27.8 along c, with a harmonic mean of 17.1."]}, "run_times": {"this_property": ["r²SCAN single point with band energies (10 atoms, 256 k-points, bands at 50 k-points): 20 s on 4 vCPUs (AMD EPYC).", "r²SCAN single point with band energies, 6 runs (10 atoms, 256 k-points): from 9 s (bands at 126 k-points) to 19 s (bands at 720 k-points) on 16 vCPUs (AMD EPYC), summing to 86 s.", "BoltzTraP2, band interpolation and Boltzmann transport, 4 runs (10 atoms, 9 bands): from 4 s (50 irreducible k-points) to 7 s (720 irreducible k-points) on 4 vCPUs (AMD EPYC), summing to 19 s.", "Together these used 26 vCPU-minutes."]}}